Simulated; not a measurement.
{"formula": "TaSbSe4", "space_group": "C2/m", "property": "plasma frequency and Fermi velocity", "method": {"name": "r²SCAN+rVV10", "program": "The DFT code and BoltzTraP2 26.3.1", "known_error": "In our tests on 28 metals, its plasma frequencies missed the measured ones by 13% in the median and were mostly too high, most of all in the magnets Fe and FeSn, at 1.7 and 2.6 times the measured."}, "notes": ["BoltzTraP2 interpolated the bands from 2940 irreducible k-points. The sums over the Fermi surface are at 300 K, without spin–orbit coupling. The plasma frequency is Drude's, unscreened. All electrons are taken to have one mean free path λ, which isn't calculated. Correlations that make electrons heavier are left out."], "values": {"plasma_frequency_eV": 1.91, "rms_fermi_velocity_1e5_m_per_s": 4.41, "resistivity_times_mean_free_path_1e-16_ohm_m2": 63.5, "lowest_plasma_frequency_eV": 0.68, "highest_plasma_frequency_eV": 2.79, "resistivity_times_mean_free_path_along_best_axis_1e-16_ohm_m2": 29.8, "resistivity_times_mean_free_path_along_worst_axis_1e-16_ohm_m2": 389}, "structure": {"cell": {"a": 13.728, "b": 3.722, "c": 6.811, "beta": 118.04}, "sites": [["Ta", "2a", 0, 0, 0], ["Sb", "2d", 0, 0.5, 0.5], ["Se", "4i", 0.1277, 0, 0.8211], ["Se", "4i", 0.3758, 0, 0.7262]], "relaxed_in": "r²SCAN+rVV10", "starting_structure": "a calculated one from the Alexandria database"}, "ground_state": {"method": "r²SCAN+rVV10", "program": "dft", "energy_above_hull_meV_per_atom": 21, "magnetic_order": "none"}, "notes_on_the_results": {"notes": ["The plasma frequency is 2.79 eV along b, 1.66 at 3° from c and 0.68 at 3° from the normal to the bc plane, with a root mean square of 1.91. On their own k-mesh, these sums have 0.18 states per eV and atom at the Fermi level.", "The resistivity times λ is 29.8 × 10⁻¹⁶ Ω m² along b, 90.6 at 3° from c and 389 at 3° from the normal to the bc plane, with a harmonic mean of 63.5."]}, "run_times": {"this_property": ["r²SCAN+rVV10 single point with band energies, 8 runs (6 atoms, 288 k-points): from 8 s (bands at 320 k-points) to 20 s (bands at 1,470 k-points) on 16 vCPUs, summing to 1.8 min.", "BoltzTraP2, band interpolation and Boltzmann transport, 4 runs (6 atoms, 2 bands): from 2 s (146 irreducible k-points) to 34 s (2,940 irreducible k-points) on 4 vCPUs (AMD EPYC), summing to 42 s.", "Together these used 32 vCPU-minutes."]}}